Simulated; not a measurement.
{"formula": "CsCo2ScCl8", "space_group": "C2/m", "property": "effective masses", "method": {"name": "r²SCAN+U+rVV10 without spin–orbit coupling or phonons, as the bare bands' conductivity masses, averaged over each edge's carriers at 300 K", "program": "The DFT code and BoltzTraP2 26.3.1"}, "notes": ["A carrier's mass is the harmonic mean over directions.", "The distance to the next band is the least at one k-point, among the states within 0.1 eV of the edge.", "The moments are held in their order, which a real crystal may have lost at 300 K. Another order, even of nearly the same energy, can halve or double a heavy mass.", "Values are capped at 50 mₑ. A heavier mass is only rough, and the interpolation's noise can make it far too light.", "These masses can depend strongly on the U, and with the same U two codes differed by a quarter in one of our tests. Real carriers in such a crystal may hop as small polarons, which are left out.", "Coordinates of k are in the reciprocal axes of the conventional cell.", "The remaining notes are on the crystal's structure and ground state.", "In our tests on five chlorides and bromides, the gap in r²SCAN with a U was up to 1.5 eV too narrow.", "r²SCAN+U+rVV10 can choose the wrong magnetic order, or give one to a crystal that really has none."], "caution": "Some of these results are doubtful; see the notes after them.", "values": {"electron_mass_mₑ": 21, "electron_masses_by_direction_mₑ": {"along b": 11, "at 2° from a": 22, "at 2° from the normal to the ab plane": "over 50"}, "electron_density_of_states_mass_mₑ": 12, "effective_density_of_conduction_states_at_300_K_per_cm3": 1e+21, "conduction_bottom_at": "zone-boundary point k = (1, 0, 0)", "distance_to_the_next_conduction_band_of_its_spin_eV": 0.05, "hole_mass_mₑ": 9.9, "hole_masses_by_direction_mₑ": {"at 16° from [101]": 4.8, "along b": 18, "at 21° from [10−1]": 23}, "hole_density_of_states_mass_mₑ": 12, "effective_density_of_valence_states_at_300_K_per_cm3": 1e+21, "valence_top_at": "near k = (0, 0.59, 0)", "distance_to_the_next_valence_band_of_its_spin_eV": 0.0}, "structure": {"cell": {"a": 10.249, "b": 7.008, "c": 9.503, "beta": 101.02}, "sites": [["Cs", "2a", 0, 0, 0], ["Co", "4i", 0.3939, 0, 0.7015], ["Sc", "2c", 0, 0, 0.5], ["Cl", "4i", 0.2394, 0, 0.4914], ["Cl", "4i", 0.3251, 0, 0.9079], ["Cl", "8j", 0.0382, 0.248, 0.6923]], "relaxed_in": "r²SCAN+U+rVV10 (U = 2.3 eV on Co)", "starting_structure": "a calculated one from the Alexandria database"}, "ground_state": {"method": "r²SCAN+U+rVV10", "program": "dft", "energy_above_hull_meV_per_atom": 82, "magnetic_order": "antiferromagnetic"}, "notes_on_the_results": {"notes": ["Electrons, whose edge lies at the zone-boundary point k = (1, 0, 0): 10.9 mₑ along b, 22.0 at 2° from a and 210 at 2° from the normal to the ab plane, with a harmonic mean of 21.2. Their density-of-states mass, with all bands and valleys, is 11.8 mₑ. At the edge's own wavevector, the next band of its spin lies 0.26 eV higher. Among the states within 0.1 eV of the edge, that vertical distance falls to about 0.05 eV."], "on_the_method": {"known_error": "We have no test on magnets or on bands as narrow as its electrons' and holes', whose masses depend strongly on the functional and the U, and whose real carriers often hop as small polarons."}}, "run_times": {"this_property": ["r²SCAN+U+rVV10 single point with band energies, 5 runs (12 atoms, 120 k-points, spin-polarised): from 18 s (bands at 1 k-point) to 2.2 min (bands at 320 k-points) on 16 vCPUs (Intel Xeon), summing to 6.2 min.", "BoltzTraP2, band interpolation and Boltzmann transport (12 atoms, 16 bands, 312 irreducible k-points): 5 s on 4 vCPUs (AMD EPYC).", "Together these used 99 vCPU-minutes."]}}